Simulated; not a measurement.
{"formula": "C22H13IO2", "space_group": "P-1", "property": "refractive index and optical absorption", "method": {"name": "r²SCAN+rVV10 by independent particles, moved to HSE06's gap, without excitons, local fields, phonons or spin–orbit coupling", "program": "dft", "known_error": "In our tests on three crystals of molecules or rare-gas atoms the refractive index was 6 to 9% too high, partly because their relaxed cells are denser than the measured ones."}, "notes": ["Local fields, which are strong in a molecule or a molecular ion, would lower the index most along its bonds, and can halve the birefringence, though they hardly changed a carbonate's. If p, d or f levels of I form a band edge, spin–orbit coupling mixes them, which can brighten a weak or forbidden transition, though not one that parity forbids, and can shrink the spread between polarisations.", "The onsets rest on HSE06's gap, which is too narrow in such crystals, and leave out excitons, which lower a real edge and so take back much of that error, or reverse it. In our two tests, that gap lay 0.3 and 0.4 eV above the measured edge of absorption.", "Coordinates of k are in the reciprocal axes of the conventional cell.", "The remaining notes are on the crystal's structure and ground state.", "In a crystal of molecules, the gap in r²SCAN+rVV10 was typically 35 to 45% narrower than by G₀W₀ in our tests."], "caution": "Some of these results are doubtful; see the notes after them.", "structure": {"cell": {"a": 9.277, "b": 9.689, "c": 10.694, "alpha": 99.38, "beta": 92.44, "gamma": 119.17}, "sites": [["C", "2i", 0.0215, 0.325, 0.039], ["C", "2i", 0.0366, 0.6618, 0.8435], ["C", "2i", 0.0792, 0.7116, 0.0753], ["C", "2i", 0.1221, 0.0525, 0.8626], ["C", "2i", 0.1569, 0.1455, 0.7699], ["C", "2i", 0.1872, 0.5004, 0.5319], ["C", "2i", 0.1941, 0.6811, 0.8448], ["C", "2i", 0.2173, 0.7161, 0.4051], ["C", "2i", 0.2324, 0.6632, 0.5155], ["C", "2i", 0.2413, 0.7381, 0.0759], ["C", "2i", 0.2458, 0.0901, 0.9615], ["C", "2i", 0.2605, 0.877, 0.4187], ["C", "2i", 0.2869, 0.6713, 0.7339], ["C", "2i", 0.2894, 0.7661, 0.6351], ["C", "2i", 0.2971, 0.7205, 0.9594], ["C", "2i", 0.316, 0.2772, 0.7767], ["C", "2i", 0.3174, 0.9806, 0.5392], ["C", "2i", 0.3334, 0.9268, 0.6493], ["C", "2i", 0.4063, 0.2212, 0.9685], ["C", "2i", 0.4403, 0.3144, 0.8747], ["C", "2i", 0.4559, 0.7157, 0.8027], ["C", "2i", 0.4598, 0.7409, 0.9312], ["H", "2i", 0.039, 0.3608, 0.2458], ["H", "2i", -0.0011, 0.9491, 0.8573], ["H", "2i", 0.0306, 0.7203, 0.1648], ["H", "2i", 0.0614, 0.1148, 0.6914], ["H", "2i", 0.1454, 0.341, 0.0366], ["H", "2i", 0.1704, 0.6331, 0.3128], ["H", "2i", 0.2193, 0.015, 0.0317], ["H", "2i", 0.2508, 0.9245, 0.3357], ["H", "2i", 0.3215, 0.7709, 0.1651], ["H", "2i", 0.3432, 0.3505, 0.7052], ["H", "2i", 0.3505, 0.1058, 0.5468], ["H", "2i", 0.3764, 1.0078, 0.7425], ["H", "2i", 0.4359, 0.5826, 0.1203], ["O", "2i", 0.1354, 0.3753, 0.4541], ["O", "2i", 0.21, 0.5055, 0.6597], ["I", "2i", 0.3663, 0.2977, 0.3017]], "relaxed_in": "r²SCAN+rVV10", "starting_structure": "a measured one from the Crystallography Open Database"}, "values": {"refractive_index_at_long_wavelengths": 1.87, "electronic_permittivity": 3.48, "refractive_index_at_589_nm": 1.94, "refractive_index_at_589_nm_by_polarisation": {"at 14° from b": 1.81, "at 16° from a": 1.91, "at 7° from c": 2.07}, "birefringence_at_long_wavelengths": 0.218, "birefringence_at_589_nm": 0.261, "abbe_number": 16, "onset_of_direct_absorption_at_1_per_μm_eV": 3.57, "onset_above_band_gap_eV": 0.04, "onset_of_direct_absorption_at_10_per_μm_eV": 3.64, "direct_absorption_at_589_nm_per_μm": 0, "efficiency_of_an_ideal_solar_cell_0.5_μm_thick_by_direct_absorption_percent": 1.0}, "ground_state": {"method": "r²SCAN+rVV10", "program": "dft", "energy_above_hull_meV_per_atom": 220, "magnetic_order": "none"}, "notes_on_the_results": {"notes": ["Every transition is moved up by 0.73 eV, which makes the least direct gap 3.57 eV, as in HSE06. The band gap in HSE06 is 3.53 eV, and without phonons nothing is absorbed between the two.", "The transition across r²SCAN+rVV10's least direct gap, at a point near k = (0.19, 0.11, 0.17), is weak: its Kane energy 2|p|²/m is 0.08 eV, as a mean over polarisations. The first transition at that point whose mean Kane energy is 1 eV or more lies 1.21 eV higher. But absorption is strong just above that gap, so the transition across the least direct gap doesn't describe the edge.", "Some polarisation reaches 1 per μm at 3.57 eV, but from 4.11 to 4.39 eV none does, and only at 4.46 eV do they all. The first polarisation lies at 29° from c and the last nearly perpendicular to the ac plane, 81° apart. In between, the strongest absorption falls back to 0.00 per μm, at 4.26 eV.", "Up to 11 eV, the mean ε₂, smoothed by 0.1 eV, has 5 peaks, of which the lowest in energy and the most prominent are 1.7 at 3.8 eV, 4.6 at 4.8 eV, 5.0 at 6.1 eV and 2.4 at 8.9 eV.", "A weaker band lies below the main absorption, and the onset at 1 per μm may be either's.", "The remaining notes are on the crystal's structure and ground state.", "Its volume ends 6% smaller than in the measured structure from which it began. The calculation leaves out thermal and zero-point expansion."]}, "run_times": {"this_property": ["HSE06 single point with band energies (76 atoms, 12 k-points, bands at 7 k-points): 47 s on 32 vCPUs (Intel Xeon).", "r²SCAN+rVV10 single point with independent-particle optics (76 atoms, 3×3×3 k-mesh, 322 bands, k·p interpolation between the k-points): 2.1 min on 16 vCPUs (Intel Xeon).", "r²SCAN+rVV10 single point with independent-particle optics (76 atoms, 3×3×3 k-mesh, 1 k-point for the optics, 109 empty bands): 42 s on 16 vCPUs (Intel Xeon).", "Together these used 69 vCPU-minutes."]}}